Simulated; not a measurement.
{"series": "Knocking atoms off bare Si(100), with buckled dimers (p(2×2)), then modified (added Cl: 6 in the cell, or 5.1 per nm²), along the normal", "what_changes": "the kicked atoms", "about": "These values are gathered from the members' own records, and the series may have further members that aren't given here. A pair of members is compared in the methods that have both. The methods disagree on it if two put it in opposite orders, each by more than any stated margin, and it's otherwise too close to tell if one is within that margin. Signs are counted likewise. A percentage is null where the mean size is within the margin. Agreement between methods doesn't show that they're right.", "quantities": [{"quantity": "the least kick that takes it off, in eV", "methods_and_checks": ["Molecular dynamics in r²SCAN in VASP, on few k-points, with each threshold found to within 3%. Where surfaces are compared, each has one site, chosen for its few bonds to the host, and beside a foreign atom if any is. It needn't be the easiest site. A group's atoms all get the same velocity, and the threshold for a recoil of just one of them could be quite different. A sample was searched again in other functionals. Three thresholds in r²SCAN were checked against electron-beam damage. A threshold's largest part is the energy to free an atom, which was checked by 24 elements' cohesive energies, without zero-point or spin–orbit terms. In r²SCAN those are a mean of 0.36 eV (6%) off, and the differences between elements 0.51 eV (25%), of which 94% have the right sign. The three thresholds meet the marks that were set beforehand, but those differences miss theirs, of 20%, so a comparison between elemental solids is rough."], "members": [{"member": "Cl from atom 74, with 1 bond to Si", "r²SCAN": 5.1}, {"member": "SiCl from atom 67, with 3 bonds to Si", "r²SCAN": 9.04}]}, {"quantity": "the frozen removal energy, in eV", "methods_and_checks": ["In VASP, on few k-points. The energy to take the kicked atoms far away with every atom frozen, theirs and the slab's, as single points on the r²SCAN structure. The slab and the free atoms are each neutral, and each the lowest that a few starting spins led to. The other methods start from r²SCAN's electronic states, and only rVV10 has long-range dispersion. Nothing relaxes, so it's more than a desorption energy. It can't be measured."], "members": [{"member": "Cl from atom 74, with 1 bond to Si", "r²SCAN": 4.07, "r²SCAN+rVV10": 4.18, "PBEsol": 4.33, "RPBE": 3.8, "HSE06": 4.07}, {"member": "SiCl from atom 67, with 3 bonds to Si", "r²SCAN": 6.15, "r²SCAN+rVV10": 6.39, "PBEsol": 6.04, "RPBE": 5.28, "HSE06": 6.21}], "agreement": {"margin": 0.1, "all methods": {"on_each_member's_sign": {"agree": 2, "disagree": 0}, "on_each_pair's_order": {"agree": 1, "disagree": 0}}, "r²SCAN+rVV10 against r²SCAN": {"on_each_member's_sign": {"agree": 2, "disagree": 0}, "on_each_pair's_order": {"agree": 1, "disagree": 0}, "mean_difference": 0.175, "mean_absolute_difference_as_percent_of_the_mean_size": 3.4, "mean_absolute_difference_in_changes_between_members_as_percent_of_their_mean_size": 6.2}, "PBEsol against r²SCAN": {"on_each_member's_sign": {"agree": 2, "disagree": 0}, "on_each_pair's_order": {"agree": 1, "disagree": 0}, "mean_difference": 0.075, "mean_absolute_difference_as_percent_of_the_mean_size": 3.6, "mean_absolute_difference_in_changes_between_members_as_percent_of_their_mean_size": 17.8}, "RPBE against r²SCAN": {"on_each_member's_sign": {"agree": 2, "disagree": 0}, "on_each_pair's_order": {"agree": 1, "disagree": 0}, "mean_difference": -0.57, "mean_absolute_difference_as_percent_of_the_mean_size": 11.2, "mean_absolute_difference_in_changes_between_members_as_percent_of_their_mean_size": 28.8}, "HSE06 against r²SCAN": {"on_each_member's_sign": {"agree": 2, "disagree": 0}, "on_each_pair's_order": {"agree": 1, "disagree": 0}, "mean_difference": 0.03, "mean_absolute_difference_as_percent_of_the_mean_size": 0.6, "mean_absolute_difference_in_changes_between_members_as_percent_of_their_mean_size": 2.9}}}]}